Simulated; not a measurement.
{"formula": "BaAg2GeAs", "space_group": "I4mm", "property": "electric field gradients and quadrupole couplings", "method": {"name": "r²SCAN", "program": "dft", "known_error": "In our tests on 74 crystals, 83 quadrupole couplings of various elements lay typically 10% from the measured ones, and within 25% four times in five, though small ones can be far off."}, "notes": ["The gradients are for atoms at rest. Vzz is the tensor's principal value of largest size. A coupling is the size of eQVzz/h, for the isotope's tabulated quadrupole moment Q (Stone, IAEA, INDC(NDS)-0833, 2021)."], "caution": "Some of these results are doubtful; see the notes after them.", "structure": {"cell": {"a": 4.603, "c": 10.97}, "sites": [["Ba", "2a", 0, 0, 0], ["Ag", "4b", 0, 0.5, 0.2497], ["Ge", "2a", 0, 0, 0.6289], ["As", "2a", 0, 0, 0.4012]], "relaxed_in": "r²SCAN", "starting_structure": "a calculated one from the Open Quantum Materials Database"}, "values": {"sites": {"Ba": {"Vzz_1e21_V_per_m2": 2.08, "asymmetry": 0.0, "isotope": "137Ba", "quadrupole_coupling_size_MHz": 11.9, "highest_NQR_line_MHz": 5.95}, "Ag": {"Vzz_1e21_V_per_m2": 1.8, "asymmetry": 0.1}, "Ge": {"Vzz_1e21_V_per_m2": 6.91, "asymmetry": 0.0, "isotope": "73Ge", "quadrupole_coupling_size_MHz": 32.8, "highest_NQR_line_MHz": 5.46}, "As": {"Vzz_1e21_V_per_m2": 14.8, "asymmetry": 0.0, "Vzz_axis": "along c (towards a neighbouring Ge)", "isotope": "75As", "quadrupole_coupling_size_MHz": 111, "highest_NQR_line_MHz": 55.6}}}, "ground_state": {"method": "r²SCAN", "program": "dft", "energy_above_hull_meV_per_atom": 62, "magnetic_order": "none"}, "notes_on_the_results": {"notes": ["By Löwdin's projections, As's p orbital along the axis of Vzz holds 1.10 electrons, and the two across it 1.37 each on average. These counts move charge from anions to cations, so they compare only between sites with like neighbours, and to about 0.03 electron. In our tests such counts followed large changes of a gradient, but not always those of about 10%.", "At Ba, Ag and Ge, a coarser mesh of k-points may change the gradient by up to a quarter, or by 0.04 × 10²¹ V/m² where it is small."]}, "run_times": {"this_property": ["r²SCAN single point with electric field gradients (5 atoms, 3,888 k-points): 20 s on 16 vCPUs (AMD EPYC).", "r²SCAN single point with electric field gradients (5 atoms, 1,600 k-points): 26 s on 4 vCPUs (AMD EPYC).", "r²SCAN single point (5 atoms, 864 k-points): 29 s on 4 vCPUs (AMD EPYC).", "Together these used 9.0 vCPU-minutes."]}}